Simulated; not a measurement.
{"formula": "Nb3CTe3", "space_group": "P2_1/m", "property": "electric field gradients and quadrupole couplings", "method": {"name": "r²SCAN", "program": "dft", "known_error": "In our tests on 74 crystals, 83 quadrupole couplings of various elements lay typically 10% from the measured ones, and within 25% four times in five, though small ones can be far off."}, "notes": ["The gradients are for atoms at rest. Vzz is the tensor's principal value of largest size. A coupling is the size of eQVzz/h, for the isotope's tabulated quadrupole moment Q (Stone, IAEA, INDC(NDS)-0833, 2021). A site's number counts its element's sites in the structure's order.", "Spin–orbit coupling is left out, which can move the gradients at and beside Te. In our tests it moved some heavy elements' by next to nothing, and Bi's in Bi₂Se₃ by over half."], "caution": "Some of these results are doubtful; see the notes after them.", "values": {"sites": {"Nb1": {"Vzz_1e21_V_per_m2": -3.82, "asymmetry": 0.65, "Vzz_axis": "at 15° to its shortest bond (to C)", "isotope": "93Nb", "quadrupole_coupling_size_MHz": 29.5, "highest_NQR_line_MHz": 4.75}, "Nb2": {"Vzz_1e21_V_per_m2": 3.8, "asymmetry": 0.63, "Vzz_axis": "towards a neighbouring C", "isotope": "93Nb", "quadrupole_coupling_size_MHz": 29.4, "highest_NQR_line_MHz": 4.74}, "Nb3": {"Vzz_1e21_V_per_m2": -6.92, "asymmetry": 0.12, "Vzz_axis": "at 87° to its shortest bond (to C)", "isotope": "93Nb", "quadrupole_coupling_size_MHz": 53.5, "highest_NQR_line_MHz": 8.91}, "C": {"Vzz_1e21_V_per_m2": -0.85, "asymmetry": 0.3}, "Te1": {"Vzz_1e21_V_per_m2": -14.7, "asymmetry": 0.52}, "Te2": {"Vzz_1e21_V_per_m2": -14.5, "asymmetry": 0.57}, "Te3": {"Vzz_1e21_V_per_m2": 9.69, "asymmetry": 0.77}}}, "structure": {"cell": {"a": 7.793, "b": 3.513, "c": 10.85, "beta": 91.89}, "sites": [["Nb", "2e", 0.0809, 0.25, 0.4049], ["Nb", "2e", 0.1212, 0.25, 0.8041], ["Nb", "2e", 0.7131, 0.25, 0.3803], ["C", "2e", 0.1034, 0.25, 0.6045], ["Te", "2e", 0.1355, 0.25, 0.1291], ["Te", "2e", 0.6148, 0.25, 0.6249], ["Te", "2e", 0.6177, 0.25, 0.1314]], "relaxed_in": "r²SCAN", "starting_structure": "a calculated one from the Alexandria database"}, "ground_state": {"method": "r²SCAN", "program": "dft", "energy_above_hull_meV_per_atom": 56, "magnetic_order": "none"}, "notes_on_the_results": {"notes": ["By Löwdin's projections, Nb1's d orbitals hold 4.12 electrons, and dxy + dx²−y² − (dxz + dyz)/2 − dz² is 0.00, with z along the axis of Vzz; Nb2's d orbitals hold 4.27 electrons, and dxy + dx²−y² − (dxz + dyz)/2 − dz² is +0.08, with z along the axis of Vzz; Nb3's d orbitals hold 4.23 electrons, and dxy + dx²−y² − (dxz + dyz)/2 − dz² is −0.17, with z along the axis of Vzz. These counts move charge from anions to cations, so they compare only between sites with like neighbours, and to about 0.03 electron. A positive imbalance makes Vzz more positive, but uneven p orbitals, which aren't counted, often outweigh it.", "At C, Te1, Te2 and Te3, a coarser mesh of k-points may change the gradient by up to a quarter, or by 0.04 × 10²¹ V/m² where it is small."]}, "run_times": {"this_property": ["r²SCAN single point with electric field gradients, 2 runs (14 atoms): 19 s (320 k-points) and 33 s (630 k-points) on 16 vCPUs.", "r²SCAN single point (14 atoms, 320 k-points): 22 s on 16 vCPUs (AMD EPYC).", "Together these used 20 vCPU-minutes."]}}